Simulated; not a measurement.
{"formula": "Mg4IrPt2", "space_group": "R-3m", "property": "relaxed structure and formation energy", "method": {"name": "r²SCAN", "program": "our DFT code", "known_error": "On alloys and other crystals with few anions or none in our tests, it missed measured formation enthalpies by 0.05 eV per atom and volumes by 1.5% on average. Its competing phases and elements may have used any of our builds. Put on one zero, their energies agreed within 0.13 meV per atom in nine of ten, but about one magnetic run in fifty ended in another state."}, "notes": ["A learned potential took the relaxation's first steps, and DFT finished it. No distortion of lower symmetry was looked for, except any that an order of spins or orbitals brings, so the crystal may be unstable against one.", "The values with spin–orbit coupling rest on a further run, with no atom moved. All the others leave it out. In our tests on six compounds, our DFT code and VASP differed by 0.01 eV per atom on average in the coupling's effect on the formation energy.", "The hull is built from a list of measured and predicted phases of these elements, in the same method. Most of those were relaxed by a learned potential and then loosely by DFT, which in a few left the potential's cell as it was.", "In our tests the cohesive energies of 22 transition metals missed by 0.4 eV per atom on average, and a compound carries its elements' errors in proportion.", "The states at the Fermi level are averaged over about 0.1 eV.", "A label such as Mg1 counts that element's sites, in the structure's order.", "The formation energy is relative to hcp Mg, fcc Ir and fcc Pt.", "Our list of phases has no other structure of this formula, so none was compared."], "structure": {"cell": {"a": 4.452, "c": 20.964}, "sites": [["Mg", "6c", 0, 0, 0.1279], ["Mg", "6c", 0, 0, 0.3817], ["Ir", "3a", 0, 0, 0], ["Pt", "6c", 0, 0, 0.2546]], "relaxed_in": "r²SCAN", "before_relaxation": {"source": "a calculated one from the Alexandria database", "space_group": "R-3m", "cell": {"a": 4.486, "c": 21.185}, "sites": [["Mg", "6c", 0, 0, 0.1278], ["Mg", "6c", 0, 0, 0.3815], ["Ir", "3a", 0, 0, 0], ["Pt", "6c", 0, 0, 0.2544]]}}, "values": {"formation_energy_eV_per_atom": -0.62, "energy_above_hull_meV_per_atom": 80, "cohesive_energy_eV_per_atom": 4.24, "band_gap_eV": 0.0, "states_at_fermi_level_per_eV_per_atom": 0.25, "unenhanced_sommerfeld_coefficient_mJ_per_K2_per_mol_of_atoms": 0.6, "density_g_per_cm3": 9.41, "volume_Å3_per_atom": 17.13, "magnetic_order": "none", "formation_energy_with_spin_orbit_eV_per_atom": -0.59, "band_gap_with_spin_orbit_eV": 0.0, "states_at_fermi_level_with_spin_orbit_per_eV_per_atom": 0.29, "dimensions_of_bonding": 3, "is_polar": false, "nearest_neighbours_Å": {"Mg–Pt": 2.65, "Mg–Ir": 2.68}, "neighbours": {"Mg1": "4 Pt (1 at 2.66 and 3 at 2.77 Å), 1 Ir at 2.68 Å and 6 Mg (3 at 3.04 and 3 at 3.06 Å)", "Mg2": "4 Pt (3 at 2.65 and 1 at 2.67 Å), 3 Ir at 2.76 Å and 3 Mg at 3.06 Å", "Ir": "8 Mg (2 at 2.68 and 6 at 2.76 Å) and 6 Pt at 3.05 Å", "Pt": "8 Mg at 2.65 to 2.77 Å and 3 Ir at 3.05 Å"}, "lowest_mixture_of_other_formulas": [{"formula": "Mg3Pt2", "space_group": "C2/c", "share_of_atoms": 0.714, "formation_energy_eV_per_atom": -0.82, "structure_is_from": "our own calculations"}, {"formula": "MgIr", "space_group": "Cmce", "share_of_atoms": 0.286, "formation_energy_eV_per_atom": -0.401, "structure_is_from": "the Materials Project"}], "energy_above_that_mixture_meV_per_atom": 80}, "notes_on_the_results": {"notes": ["No lower state came from starting with parallel or opposed spins."]}, "run_times": {"relaxation_and_ground_state": ["The learned potential PET-MAD, first guess at the structure, which DFT may not use (7 atoms): 14 s on 4 vCPUs (AMD EPYC).", "Our DFT code, r²SCAN single point, 7 runs: from 7 s (7 atoms, 256 k-points, light settings) to 18 s (14 atoms, 128 k-points, spin-polarised, light settings) on 4 vCPUs (AMD EPYC), summing to 76 s.", "Our DFT code, r²SCAN single point, 2 runs (14 atoms, 128 k-points, spin-polarised, light settings): 8 to 16 s each on 16 vCPUs (AMD EPYC).", "Our DFT code, r²SCAN relaxation (7 atoms, 338 k-points, 5 steps): 14 s on 4 vCPUs (AMD EPYC).", "Our DFT code, r²SCAN single point with band energies (7 atoms, 392 k-points, bands at 213 k-points): 22 s on 4 vCPUs (AMD EPYC).", "Our DFT code, r²SCAN single point with density of states (7 atoms, 196 k-points, 1,568-point k-mesh for the density of states): 9 s on 4 vCPUs (AMD EPYC).", "Our DFT code, r²SCAN+SOC single point with density of states (7 atoms, 196 k-points, 1,568-point k-mesh for the density of states): 14 s on 16 vCPUs (AMD EPYC).", "Together these used 19 vCPU-minutes."]}}